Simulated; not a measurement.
{"formula": "TlCl", "space_group": "Pm-3m", "property": "the elastic constants, and the bulk, shear and Young's moduli", "method": {"name": "small strains, starting from the crystal as relaxed in vdW-DF-cx", "program": "VASP 6.6.1", "run_in": "vdW-DF-cx", "as_run": ["VASP strained the relaxed crystal, in vdW-DF-cx."], "in_general": "The cell is strained slightly along each independent direction, its atoms are relaxed, and the elastic constants are read from the stresses, in the ground state's own method and magnetic order. The moduli are Hill's means for a dense polycrystal at 0 K. They say how a perfect crystal gives at first, and nothing of when it yields or breaks. Our DFT code, VASP or ABINIT gives the forces and stresses, and our own scripts fit the constants to them. Outside our DFT code they also relax the atoms, and they correct VASP's stress for its cutoff."}, "notes": ["VASP strained the relaxed crystal, in vdW-DF-cx."], "structure": {"cell": {"a": 3.785}, "sites": [["Tl", "1a", 0, 0, 0], ["Cl", "1b", 0.5, 0.5, 0.5]], "relaxed_in": "vdW-DF-cx", "starting_structure": "a measured one from the Crystallography Open Database"}, "values": {"bulk_modulus_in_GPa": 29, "shear_modulus_in_GPa": 13, "Young's_modulus_in_GPa": 33}, "notes_on_the_results": {"notes": ["Elastic constants in GPa (atoms relaxed under strains of about 1%): C₁₁ = 47.7, C₁₂ = 20.0, C₄₄ = 12.1.", "A polycrystal, by Hill's mean: bulk modulus 29.2 GPa, shear modulus 12.8 GPa, Young's modulus 33.4 GPa, Poisson's ratio 0.31."]}, "run_times": {"this_calculation": ["The learned potential PET-OMat, finite-difference Hessian to precondition DFT's relaxation, 2 runs (2 atoms): 1 s each on 4 vCPUs (AMD EPYC).", "VASP, vdW-DF-cx relaxation in a fixed cell for the elastic constants, 2 runs (2 atoms, 500 k-points, 1 step): 25 to 28 s each on 16 vCPUs (AMD EPYC).", "Together these used 14 vCPU-minutes."]}}